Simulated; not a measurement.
{"title": "Selective deposition: Mo(CO)₆ [hexacarbonylmolybdenum] on a layer of the inhibitor EtSH [ethanethiol] on bare TiN(100)", "layer": {"each_molecule_binds_by": "EtSH → C₂H₅S* + ½ H₂", "note": "The layer is taken as given here, whether or not it would form and last at a process's temperature."}, "notation": "A star marks what is bound to the surface, and an inhibitor's group is written as its formula in square brackets.", "series": [{"series": "Selective deposition: Mo(CO)₆ [hexacarbonylmolybdenum] on a layer of EtSH [ethanethiol] on each surface", "what_changes": "the surface"}, {"series": "Selective deposition: each precursor on a layer of EtSH [ethanethiol] on bare TiN(100)", "what_changes": "the precursor"}, {"series": "Selective deposition: Mo(CO)₆ [hexacarbonylmolybdenum] on a layer of each inhibitor on bare TiN(100)", "what_changes": "the inhibitor"}], "method": {"slab": "The slab was cut from the bulk crystal, with 4 atomic layers. The lowest 2 are held at the bulk's places. Its pattern was then repeated in a wider cell. Learned potentials proposed the layer's packing. For this record DFT relaxed all but the 80 held atoms of the slab's 232 (Ti₈₀C₁₈H₄₅N₈₀S₉), in a periodic cell of 13.36 by 13.36 Å at 90° (1.78 nm²) that is 30 Å high. Those atoms and that height are the full layer's.", "dft": "Plane-wave PAW DFT, with a cutoff of 540 eV (around which the plane waves fade out), a 2×2 mesh of k-points shifted from Γ by 0.5 and 0.5 of a step, Gaussian smearing of 0.2 eV and a dipole correction. Each gas is one molecule in a box, at the same cutoff. Structures were converged on r²SCAN+rVV10's own forces, to 0.05 eV/Å, or at worst 0.1, unless a doubt says otherwise, by our optimiser, in which a learned potential only chooses the next point. Each energy is then a single point with a search for lower electronic states, magnetic ones included. The values in optB88-vdW and rev-vdW-DF2 are such single points on r²SCAN+rVV10's structures, and not those methods' own minima or saddles.", "search": "The structures were proposed by the potential PET-MAD (PET-MAD-S 1.6, learned from r²SCAN without spin), with D3(BJ) added. For binding, the whole precursor was dropped on the layer from up to 22 starts, and the lowest were briefly annealed with the layer. A reaction's own start counts as bound too, unless the potential's way in to it has a hump that would hinder it. A lower start behind such a hump is noted, or listed as a reaction if it binds by over 1.8 eV. Each search's energies count from the lowest, in DFT, of a few forms of the layer alone, among them any lower one that it had itself made. These reactions were searched, unless a note says otherwise: the sort that is fastest on the clean face and up to two others, at the roomiest places that the layer leaves, and the likeliest of a few sorts of attack on the inhibitor. For each, the precursor was lowered into the layer from up to 22 starts, held with its bonds half made, and annealed. The lowest structures were climbed to saddles, or scanned along those bonds. Where the top was low, the precursor was also drawn back out by stages, to look for a higher point on its way in. DFT then converged the best path's top and its products, but didn't follow the path between them. A saddle has a negative curvature in DFT along the reacting bonds, and may have soft unstable motions besides. Where none was reached, the top is a structure that springs held, without the springs' energy, which can lie above or below the true saddle. Where the way in has a top too, the values are for the one whose free energy at 500 K is estimated to be higher, and each rate takes whichever is higher by its own method and temperature. A second learned potential also annealed some of the best structures, and its structure is used where DFT found that clearly lower. A lower pose or path, or another reaction altogether, may exist.", "states": "All of these are r²SCAN+rVV10's, unless a key names another method. An atom's number is its place in the cell, and a bonded neighbour is any atom within about 1.3 times the sum of the covalent radii, which at a saddle can be a mere contact. Energies count from the surface before the step, with any arriving gas far away. The dipole is the whole cell's, and is positive where its positive end is on top. The room above a site is the mean distance to the inhibitors' nearest heavy atom from points 1.5, 3 and 4.5 Å above it, each counted up to 6 Å. Positions are those of the precursor and the atoms that hold it, with the vacuum along +z.", "rates": "Rates are by transition-state theory, from each named method's energies on r²SCAN+rVV10's structures, with a value for each temperature. The spread is the range of the methods' logarithms. rev-vdW-DF2 and optB88-vdW are close kin, so their agreement shows little. Gases are ideal, with their translation, rigid rotation, symmetry number and spin. Estimated vibrations come from a rule of ours, which turns a gas's rigid motions into soft vibrations and is fitted to calculated ones, so their prefactors are only typical ones. On 919 calculated states, most of them outside that fit, it misses the free energy's thermal part by 12% on average (about 13-fold in a rate at 280 °C), and by far more with bulky ligands, so it's shifted to match a like calculated state where there is one. For a bulky precursor that is bonded or reacting on an insulator's layer, that shift instead comes from fits of ours to how tightly its structure is held, made on about 4,000 calculated states. With each face left out in turn, they miss those states' thermal part by 5% on average (about threefold in a rate at 250 °C). They're less sure in the most crowded states, and at a top that is no saddle. On a conductor's layer the same fits are used, and are less sure, since they were made on insulators. They're corrected there by half of their mean miss on the clean face, for that precursor or else for others. Every site is taken to cover 0.2 nm², to match the calculated one, to ignore its neighbours and to trap each molecule that strikes it while it's empty. Desorption follows from that by detailed balance. “At once” marks a constant over kT/h, about 10¹³ s⁻¹, where this theory fails and no spread is given. A reaction's rate is how fast an unreacted site is converted for good, if that were its only reaction. A product can fall back until its by-product leaves, or until a further step uses it up, which is assumed to take a second. Only the time that a site spends unreacted is counted, so a rate can exceed that step's. The rate includes the wait for a molecule, so it can't exceed the collisions, and methods that all reach that limit may still differ on the barrier. Tunnelling, other conformers and a weakly bound molecule's free gliding are left out, so the spread isn't the whole error. These are single steps on an ideal face, and not rates of growth."}, "known_errors": ["This method's transition states missed our check against measurements: r²SCAN+rVV10 put 18 of 19, mostly of small molecules on silicon and metals, lower against the gas than experiments do, and was off by 0.38 eV on average (76% of their mean size, or 3.7 decades in a rate at 250 °C), and rev-vdW-DF2 by 0.30 eV (59%). A second check judged r²SCAN+rVV10's mean errors by pass marks that we fixed beforehand. Its measurements are mostly of small molecules, and its desorptions mostly of weakly bound ones, near 200 K. The 55 free-energy barriers to desorption from metals were 22% off, mostly too high, which passes, but is no better than guessing one value for all (rev-vdW-DF2 was 30% off, mostly too low, and misses). Without Au and Ag r²SCAN+rVV10's error is 32%, which would miss. The 31 on bare oxides and graphite were 18% off, which passes (rev-vdW-DF2 was 29% off, and misses). The 20 prefactors of desorption were 1.5 decades off, mostly too high, which only just passes, but is no better than guessing one value for all. The 16 free-energy barriers to a first reaction on metals were 26% off, mostly too low, which misses (rev-vdW-DF2 was 26% off, mostly too low, and misses). The 14 free-energy barriers to a layer's decomposition on metals were 51% off, mostly too high, which misses, and is no better than guessing one value for all (rev-vdW-DF2 was 50% off, and misses). The worst was four times too high, in a perfect layer that left its fragments no free site, and 3 more layers gave no value. The 10 chances that a precursor reacts at a collision were 4.2 decades off, too high in 8, which misses, and is no better than guessing one value for all (rev-vdW-DF2 was 4.0 decades off, too high in 8, and misses). About half of those references are our estimates from the dose that saturates a face, whereas the calculation is for its best site. The 12 chances that H₂ or CH₄ reacts at a collision with a metal were 1.6 decades off, too high in 12, which passes (rev-vdW-DF2 was 1.0 decades off, too high in 10, and passes). The 43 full layers' densities were 27% off, which misses. On metals the outcome was right for 42 of 43 molecules that react on heating, and 18 of 27 that leave whole, which misses. Another 5 of its slowest cases hadn't ended. No rate was checked for a precursor of Mo, Ru or Hf, on a native oxide, or for any precursor on a layer.", "The layer is one packing in a small periodic cell, on an ideal slab, and a missing molecule repeats in every cell. A real layer has a range of gaps, and boundaries and dirt, and can spread aside to make room. A co-reactant can also change it, as by hydrolysing a silane's remaining ligands. So these numbers don't say whether a real film grows. No barrier in a layer has been checked against a measurement.", "Forty cases on layers were searched again, from another seed and with twice the effort. In r²SCAN+rVV10, 76 bound states moved by 0.06 eV on average (5% of the binding), and three were lower by 0.2 to 0.9 eV. 126 reactions' tops moved by 0.15 eV (13% of their mean distance from the gas's level): 12 were lower by 0.2 to 1.3 eV, and 14 higher by 0.2 to 1.0. So the fastest rate at 250 °C moved over a hundredfold on 17 of 75 faces. Both searches share their potentials and their rules for sites, and can miss the same path.", "Outside the rates, energies are electronic ones, extrapolated to no smearing, with no zero-point, thermal or entropy terms and no spin–orbit coupling. They hold for this slab and coverage, and the slab's size wasn't varied for this case.", "These are calculated steps on ideal slabs, and no forecast of whether or where a film grows, even where the methods agree. A rule that we built on such steps called 22 of 50 published cases of selective deposition rightly (44%), where always saying “no selectivity” gets 25."], "on_the_full_layer": {"the_layer_alone": {"room_above_the_roomiest_site_Å": 2.4, "work_function_eV": 4.13, "dipole_e_Å": -1.6}, "binding": {"doubts": ["Some of these results are doubtful; see the notes after them."], "value": {"quantity": "adsorption energy of the whole precursor, which is negative where it binds", "eV": {"r²SCAN+rVV10": -0.41, "optB88-vdW": -0.52, "rev-vdW-DF2": -0.31}, "agreement": "The slab's 3 methods with dispersion agree on the sign, and span 0.21 eV, or 51% of r²SCAN+rVV10's value."}, "held_by": "no bond or hydrogen bond, going by distances", "shortest_distances_Å": {"its O to an inhibitor's H": 2.55}, "height_of_its_Mo_above_the_undisturbed_layer's_highest_heavy_atom_Å": 3.0, "bader_charge_of_the_bound_molecule_e": -0.02, "notes": ["optB88-vdW's values are less sure, since the program warned of the bound precursor (density in vacuum).", "rev-vdW-DF2's values are less sure, since the program warned of the bound precursor (density in vacuum)."], "notes_on_the_results": {"doubts": ["The program warned of the electronic state or energy of the bound precursor (density in vacuum)."]}}, "reactions": [{"sort": "scission of its Mo–CO bond", "equation": "Mo(CO)₆ → Mo(CO)₅* + CO*"}, {"sort": "an attack at a lone pair of the inhibitor's S", "equation": "[C₂H₅S]* + Mo(CO)₆ → [C₂H₅S]Mo(CO)₅* + CO", "outcome": "DFT converged a saddle. On the way in between the inhibitors, the potential found no hump that lay above both its own top of the reaction and a level 1.1 eV under the gas.", "doubts": ["Its by-product was started where a simple model of dispersion holds it well, so it may bind more strongly elsewhere on the surface.", "Some of these results are doubtful; see the notes after them."], "values": [{"quantity": "energy of the saddle, from the layer and the gas apart", "eV": {"r²SCAN+rVV10": 1.09, "optB88-vdW": 1.03, "rev-vdW-DF2": 1.38}, "agreement": "The slab's 3 methods with dispersion agree on the sign, and span 0.35 eV, or 32% of r²SCAN+rVV10's value."}, {"quantity": "barrier, from the bound precursor to the saddle", "eV": {"r²SCAN+rVV10": 1.51, "optB88-vdW": 1.55, "rev-vdW-DF2": 1.69}, "agreement": "The slab's 3 methods with dispersion span 0.18 eV, or 12% of r²SCAN+rVV10's value."}, {"quantity": "reaction energy with all the products on the surface, from the layer and the gas apart", "eV": {"r²SCAN+rVV10": 0.36, "optB88-vdW": 0.33, "rev-vdW-DF2": 0.68}, "agreement": "The slab's 3 methods with dispersion agree on the sign, and span 0.35 eV, or 97% of r²SCAN+rVV10's value."}, {"quantity": "reaction energy with its last product in the gas, from the layer and the gas apart", "eV": {"r²SCAN+rVV10": 0.5, "optB88-vdW": 0.49, "rev-vdW-DF2": 0.8}, "agreement": "The slab's 3 methods with dispersion agree on the sign, and span 0.31 eV, or 62% of r²SCAN+rVV10's value."}], "states": [{"state": "the reaction's top", "energy_eV": 1.09, "lengths_Å": {"Mo233–S195": 3.04, "Mo233–C234": 2.71}, "height_of_its_Mo_above_the_undisturbed_layer's_highest_heavy_atom_Å": -0.1, "bonded_neighbours_Å": {"S195": "C194 1.82, Ti138 2.51, Mo233 3.04", "Mo233": "C244 1.94, C238 1.99, C242 2.05, C236 2.06, C240 2.07, S195 3.04", "C234": "O235 1.13"}, "bader_charges_e": {"S195": -0.49, "Mo233": 1.48, "C234": 1.11}, "work_function_eV": 4.31, "dipole_e_Å": -1.79}, {"state": "the products on the surface", "energy_eV": 0.36, "lengths_Å": {"Mo233–S195": 2.59, "Mo233–C234": 4.88}, "height_of_its_Mo_above_the_undisturbed_layer's_highest_heavy_atom_Å": -0.4, "bonded_neighbours_Å": {"S195": "C194 1.83, Mo233 2.59, Ti138 2.60", "Mo233": "C238 1.97, C244 1.99, C236 2.02, C242 2.06, C240 2.08, S195 2.59", "C234": "O235 1.13"}, "bader_charges_e": {"S195": -0.53, "Mo233": 1.45, "C234": 1.21}, "work_function_eV": 4.29, "dipole_e_Å": -1.77}, {"state": "the surface without what leaves", "energy_eV": 0.5, "lengths_Å": {"Mo233–S195": 2.59}, "height_of_its_Mo_above_the_undisturbed_layer's_highest_heavy_atom_Å": -0.4, "bonded_neighbours_Å": {"S195": "C194 1.83, Mo233 2.59, Ti138 2.60", "Mo233": "C238 1.97, C244 1.99, C236 2.01, C242 2.06, C240 2.08, S195 2.59"}, "bader_charges_e": {"S195": -0.53, "Mo233": 1.45}, "work_function_eV": 4.28, "dipole_e_Å": -1.76}], "positions_Å": {"the reaction's top": "Ti122 2.68 1.35 12.31; Ti135 4.02 5.34 12.31; Ti138 5.39 2.65 12.40; C194 7.47 3.29 15.07; S195 5.95 2.31 14.82; Mo233 4.11 3.36 17.00; C234 5.85 1.46 17.88; O235 6.24 0.93 18.80; C236 3.12 2.20 15.61; O237 2.77 1.55 14.72; C238 4.26 4.56 15.42; O239 4.10 5.25 14.49; C240 3.36 2.35 18.64; O241 2.77 1.98 19.55; C242 5.38 4.53 18.11; O243 6.05 5.23 18.70; C244 2.71 4.57 17.55; O245 1.92 5.32 17.93"}, "notes_on_the_results": {"doubts": ["Its saddle wasn't followed down to the reactants and the products.", "Bonds that the equation doesn't show have changed in the reaction's top (Ti124–S163 parted), and its energy includes that.", "Bonds that the equation doesn't show have changed in the products on the surface (Ti124–S163 parted), and its energy includes that.", "Bonds that the equation doesn't show have changed in the surface without what leaves (Ti124–S163 parted), and its energy includes that."]}}], "not_searched": ["The clean face's reaction Mo(CO)₆ → MoC₆O₆*, with new covalent bonds wasn't searched here."], "rates": {"celsius": [150, 250, 350], "gas_pressure_Pa": 10, "log10_collisions_with_a_site_per_second": [4.2, 4.2, 4.1], "the_whole_molecule": {"vibrations": "estimated", "entropy_of_adsorption_J_per_mol_K_at_250_C_and_1_bar": -162, "desorption": {"log10_rate_constant_per_second": {"r²SCAN+rVV10": [12.8, "at once", "at once"], "rev-vdW-DF2": ["at once", "at once", "at once"], "optB88-vdW": [11.6, 12.5, "at once"]}}, "log10_share_of_sites_taken_if_it_did_not_react": {"r²SCAN+rVV10": [-8.6, -9.4, -9.9], "rev-vdW-DF2": [-9.9, -10.4, -10.7], "optB88-vdW": [-7.4, -8.4, -9.0], "spread": [2.5, 2.0, 1.7]}}, "reactions": [{"equation": "Mo(CO)₆ → Mo(CO)₅* + CO*"}, {"equation": "[C₂H₅S]* + Mo(CO)₆ → [C₂H₅S]Mo(CO)₅* + CO, where the inhibitor's group is in square brackets", "vibrations": "estimated", "over_its_transition_state_from_the_bound_molecule": {"log10_prefactor_per_second_at_250_C": 10.5, "arrhenius_activation_energy_eV_at_250_C": {"r²SCAN+rVV10": 1.47, "rev-vdW-DF2": 1.65, "optB88-vdW": 1.51}, "log10_rate_constant_per_second": {"r²SCAN+rVV10": [-7.0, -3.6, -1.4], "rev-vdW-DF2": [-9.1, -5.4, -2.8], "optB88-vdW": [-7.4, -4.0, -1.7], "spread": [2.1, 1.8, 1.4]}}, "log10_reverse_rate_constant_per_second": {"r²SCAN+rVV10": [3.5, 5.1, 6.2], "rev-vdW-DF2": [3.8, 5.4, 6.5], "optB88-vdW": [3.8, 5.3, 6.4], "spread": [0.3, 0.3, 0.3]}, "desorption_of_its_by_product": "at once", "log10_chance_that_a_colliding_molecule_reacts_before_it_leaves": {"r²SCAN+rVV10": [-19.8, -17.2, -15.3], "rev-vdW-DF2": [-23.2, -19.9, -17.7], "optB88-vdW": [-19.0, -16.6, -14.8], "spread": [4.2, 3.3, 2.9]}, "log10_rate_per_site_per_second_if_it_were_the_only_reaction": {"r²SCAN+rVV10": [-15.6, -13.0, -11.2], "rev-vdW-DF2": [-19.0, -15.8, -13.5], "optB88-vdW": [-14.8, -12.4, -10.7], "spread": [4.2, 3.4, 2.8]}}]}}, "on_the_layer_with_one_molecule_missing": {"the_layer_alone": {"room_above_the_roomiest_site_Å": 3.3, "work_function_eV": 4.16, "dipole_e_Å": -1.63}, "binding": {"value": {"quantity": "adsorption energy of the whole precursor, which is negative where it binds", "eV": {"r²SCAN+rVV10": -0.72, "optB88-vdW": -0.76, "rev-vdW-DF2": -0.41}, "agreement": "The slab's 3 methods with dispersion agree on the sign, and span 0.35 eV, or 49% of r²SCAN+rVV10's value."}, "held_by": "bonding of its O to the face's Ti", "shortest_distances_Å": {"its O to the face's Ti": 2.3}, "height_of_its_Mo_above_the_undisturbed_layer's_highest_heavy_atom_Å": 0.0, "bader_charge_of_the_bound_molecule_e": -0.19}, "reactions": [{"sort": "scission of its Mo–CO bond", "equation": "Mo(CO)₆ → Mo(CO)₅* + CO*", "outcome": "Its products didn't keep their bonds as DFT relaxed them."}, {"sort": "an attack at a lone pair of the inhibitor's S", "equation": "[C₂H₅S]* + Mo(CO)₆ → [C₂H₅S]Mo(CO)₅* + CO"}], "not_searched": ["The clean face's reaction Mo(CO)₆ → MoC₆O₆*, with new covalent bonds wasn't searched here."], "rates": {"celsius": [150, 250, 350], "gas_pressure_Pa": 10, "log10_collisions_with_a_site_per_second": [4.2, 4.2, 4.1], "the_whole_molecule": {"vibrations": "estimated", "entropy_of_adsorption_J_per_mol_K_at_250_C_and_1_bar": -196, "desorption": {"log10_prefactor_per_second_at_250_C": 18.2, "arrhenius_activation_energy_eV_at_250_C": {"r²SCAN+rVV10": 0.64, "optB88-vdW": 0.67}, "log10_rate_constant_per_second": {"r²SCAN+rVV10": [10.6, 12.0, 13.0], "rev-vdW-DF2": ["at once", "at once", "at once"], "optB88-vdW": [10.2, 11.7, 12.7]}}, "log10_share_of_sites_taken_if_it_did_not_react": {"r²SCAN+rVV10": [-6.4, -7.9, -8.9], "rev-vdW-DF2": [-10.1, -10.9, -11.5], "optB88-vdW": [-6.0, -7.6, -8.6], "spread": [4.1, 3.3, 2.9]}}, "reactions": [{"equation": "[C₂H₅S]* + Mo(CO)₆ → [C₂H₅S]Mo(CO)₅* + CO, where the inhibitor's group is in square brackets", "vibrations": "estimated", "over_its_transition_state_from_the_bound_molecule": {"log10_prefactor_per_second_at_250_C": 12.8, "arrhenius_activation_energy_eV_at_250_C": {"r²SCAN+rVV10": 1.04, "rev-vdW-DF2": 0.92, "optB88-vdW": 0.96}, "log10_rate_constant_per_second": {"r²SCAN+rVV10": [0.5, 2.8, 4.4], "rev-vdW-DF2": [1.9, 4.0, 5.4], "optB88-vdW": [1.4, 3.6, 5.1], "spread": [1.4, 1.2, 1.0]}}, "log10_reverse_rate_constant_per_second": {"r²SCAN+rVV10": [9.7, 10.3, 10.7], "rev-vdW-DF2": [9.4, 10.0, 10.5], "optB88-vdW": [10.0, 10.5, 10.9], "spread": [0.6, 0.5, 0.4]}, "log10_chance_that_a_colliding_molecule_reacts_before_it_leaves": {"r²SCAN+rVV10": [-10.1, -9.2, -8.6], "rev-vdW-DF2": [-12.4, -11.1, -10.2], "optB88-vdW": [-8.8, -8.1, -7.7], "spread": [3.6, 3.0, 2.5]}, "log10_rate_per_site_per_second": {"r²SCAN+rVV10": [-5.9, -5.1, -4.5], "rev-vdW-DF2": [-8.2, -7.0, -6.1], "optB88-vdW": [-4.6, -4.0, -3.6], "spread": [3.6, 3.0, 2.5]}}]}}, "run_times": ["annealing of the layer with the learned potential PET-MAD and D3(BJ), 2 runs (224 to 232 atoms): 470 to 488 s each on 16 vCPUs (Intel Xeon).", "search for the precursor's poses on the layer with the learned potential PET-MAD and D3(BJ), 2 runs (237 to 245 atoms): 1,021 to 1,563 s each on 16 vCPUs (AMD EPYC, Intel Xeon).", "search for the precursor's reaction in the layer with the learned potential PET-MAD and D3(BJ), 4 runs (237 to 245 atoms): 2,587 to 5,186 s each on 16 vCPUs (AMD EPYC, Intel Xeon).", "r²SCAN+rVV10 relaxation of a molecule in the DFT code, with the learned potential PET-MAD choosing the steps, 2 runs (2 to 13 atoms): 14 to 85 s each on 8 vCPUs (AMD EPYC).", "r²SCAN+rVV10 single point of a molecule in the DFT code, with a search for lower electronic states, 2 runs (2 to 13 atoms): 18 to 46 s each on 8 vCPUs (AMD EPYC).", "r²SCAN+rVV10 relaxation, with the learned potential PET-MAD choosing the steps, 8 runs (243 to 245 atoms): 223 to 571 s each on 32 vCPUs (AMD EPYC, Intel Xeon).", "anneals by molecular dynamics, and relaxations with a learned potential, and not DFT, 6 runs (237 to 245 atoms): 116 to 189 s each on one shared H100.", "r²SCAN+rVV10 relaxation, with the learned potential PET-MAD choosing the steps, 10 runs (224 to 237 atoms): 196 to 1,296 s each on 16 vCPUs (AMD EPYC, Intel Xeon).", "r²SCAN+rVV10 single point, with a search for lower electronic states, 5 runs (232 to 237 atoms): 1,219 to 3,956 s each on 16 vCPUs (AMD EPYC, Intel Xeon).", "r²SCAN+rVV10 single point, with a search for lower electronic states, 8 runs (224 to 245 atoms): 519 to 2,255 s each on 32 vCPUs (AMD EPYC, Intel Xeon).", "r²SCAN+rVV10 search for a saddle in the DFT code, with the learned potential PET-MAD choosing the steps, 3 runs (245 atoms): 843 to 1,951 s each on 32 vCPUs (AMD EPYC).", "rev-vdW-DF2 single point, with a search for lower electronic states, 6 runs (224 to 237 atoms): 414 to 1,174 s each on 16 vCPUs (AMD EPYC, Intel Xeon).", "optB88-vdW single point, with a search for lower electronic states, 6 runs (224 to 237 atoms): 721 to 2,013 s each on 16 vCPUs (AMD EPYC, Intel Xeon).", "rev-vdW-DF2 single point of a molecule in the DFT code, with a search for lower electronic states, 2 runs (2 to 13 atoms): 12 to 25 s each on 8 vCPUs (AMD EPYC).", "optB88-vdW single point of a molecule in the DFT code, with a search for lower electronic states, 2 runs (2 to 13 atoms): 10 to 25 s each on 8 vCPUs (AMD EPYC).", "rev-vdW-DF2 single point, with a search for lower electronic states, 7 runs (243 to 245 atoms): 248 to 491 s each on 32 vCPUs (AMD EPYC, Intel Xeon).", "optB88-vdW single point, with a search for lower electronic states, 7 runs (243 to 245 atoms): 329 to 732 s each on 32 vCPUs (AMD EPYC).", "a run of the DFT code that needed more memory (224 atoms): 2,085 s on 16 vCPUs (Intel Xeon).", "r²SCAN+rVV10 search for a saddle in the DFT code, with the learned potential PET-MAD choosing the steps, 2 runs (237 atoms): 823 to 829 s each on 16 vCPUs (AMD EPYC)."]}